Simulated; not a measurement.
{"series": "A free film of polar orthorhombic (Pca2₁) Hf0.5Zr0.5O2 with (111) faces, 3 layers of cations thick, at its crystal's own lattice", "what_changes": "what cancels the polarisation's bound charge", "about": "These values are gathered from the members' own records, and the series may have further members that aren't given here. A pair of members is compared in the methods that have both. The methods disagree on it if two put it in opposite orders, each by more than any stated margin, and it's otherwise too close to tell if one is within that margin. Signs are counted likewise. A percentage is null where the mean size is within the margin. Agreement between methods doesn't show that they're right.", "quantities": [{"quantity": "the film's gap, in eV", "methods_and_checks": [{"for": ["nothing"], "about": "Single points, in VASP unless another code is named, on r²SCAN+rVV10 structures that the learned potential PET-MAD searched, at 0 K with static nuclei. One-shot HSE06 is HSE06's energy and levels on r²SCAN+rVV10's orbitals, without self-consistency. The crystals' ionisation energies in HSE06, one-shot or self-consistent, against 9 from photoemission on oxides and GaN: 7% off on average (our mark is 10%), and 3 are too large in size; the changes between them are 71% off (mark 50%), and 24 of 27 go the right way. This missed our marks. A search with twice the effort, from another seed, found a lower form, by over 0.02 J/m², in 0 of 40 bare films that keep their phase. The largest gain was 0.00 J/m², or 0% of their mean surface energy. The records give the forms so found, but a film with no such start may have missed as much. One-shot gaps are wider than self-consistent ones by 10% in TiO2, 32% in CeO2, and within 5% of them in our other compounds that had both."}, {"for": ["1 × (F⁻ added on the polarisation's positive face and O replaced by F on its negative one)"], "about": "Single points, in VASP unless another code is named, on r²SCAN+rVV10 structures that the learned potential PET-MAD searched, at 0 K with static nuclei. One-shot HSE06 is HSE06's energy and levels on r²SCAN+rVV10's orbitals, without self-consistency. The crystals' ionisation energies in HSE06, one-shot or self-consistent, against 9 from photoemission on oxides and GaN: 7% off on average (our mark is 10%), and 3 are too large in size; the changes between them are 71% off (mark 50%), and 24 of 27 go the right way. This missed our marks. A search with twice the effort, from another seed, found a lower form, by over 0.02 J/m², in 3 of 34 films with an ending or moved ions that keep their phase. The largest gain was 0.09 J/m², or 8% of their mean surface energy. The records give the forms so found, but a film with no such start may have missed as much. One-shot gaps are wider than self-consistent ones by 10% in TiO2, 32% in CeO2, and within 5% of them in our other compounds that had both."}, {"for": ["1 × (OH⁻ added on the polarisation's positive face and H⁺ added on its negative one)"], "about": "Single points, in VASP unless another code is named, on r²SCAN+rVV10 structures that the learned potential PET-MAD searched, at 0 K with static nuclei. One-shot HSE06 is HSE06's energy and levels on r²SCAN+rVV10's orbitals, without self-consistency. The crystals' ionisation energies in HSE06, one-shot or self-consistent, against 9 from photoemission on oxides and GaN: 7% off on average (our mark is 10%), and 3 are too large in size; the changes between them are 71% off (mark 50%), and 24 of 27 go the right way. This missed our marks. A search with twice the effort, from another seed, found a lower form, by over 0.02 J/m², in 3 of 34 films with an ending or moved ions that keep their phase. The largest gain was 0.09 J/m², or 8% of their mean surface energy. The records give the forms so found, but a film with no such start may have missed as much. With hydrogen on the faces, the levels depend on which of several nearly tied arrangements is lowest. In 33 of our first 94 watered films with several forms, those within 0.1 eV of each other differed by over 0.5 eV in the vacuum's step, and by up to 1.9 eV, or 30% of an ionisation energy. One-shot gaps are wider than self-consistent ones by 10% in TiO2, 32% in CeO2, and within 5% of them in our other compounds that had both."}], "members": [{"member": "nothing", "note": "Its faces have over 11 μC/cm² of uncancelled charge.", "r²SCAN+rVV10": 3.79, "one-shot HSE06": 5.0, "HSE06": 4.84}, {"member": "1 × (F⁻ added on the polarisation's positive face and O replaced by F on its negative one)", "r²SCAN+rVV10": 4.29, "one-shot HSE06": 5.51, "HSE06": 5.42}, {"member": "1 × (OH⁻ added on the polarisation's positive face and H⁺ added on its negative one)", "r²SCAN+rVV10": 4.21, "one-shot HSE06": 5.45, "HSE06": 5.33}], "agreement": {"margin": 0.05, "all methods": {"on_each_member's_sign": {"agree": 3, "disagree": 0}, "on_each_pair's_order": {"agree": 3, "disagree": 0}}, "one-shot HSE06 against r²SCAN+rVV10": {"on_each_member's_sign": {"agree": 3, "disagree": 0}, "on_each_pair's_order": {"agree": 3, "disagree": 0}, "mean_difference": 1.22, "mean_absolute_difference_as_percent_of_the_mean_size": 29.9, "mean_absolute_difference_in_changes_between_members_as_percent_of_their_mean_size": 6.0}, "HSE06 against r²SCAN+rVV10": {"on_each_member's_sign": {"agree": 3, "disagree": 0}, "on_each_pair's_order": {"agree": 3, "disagree": 0}, "mean_difference": 1.1, "mean_absolute_difference_as_percent_of_the_mean_size": 26.9, "mean_absolute_difference_in_changes_between_members_as_percent_of_their_mean_size": 16.0}}}, {"quantity": "the crystal's ionisation energy through the film's faces, as their mean, in eV", "methods_and_checks": [{"for": ["nothing"], "about": "Single points, in VASP unless another code is named, on r²SCAN+rVV10 structures that the learned potential PET-MAD searched, at 0 K with static nuclei. One-shot HSE06 is HSE06's energy and levels on r²SCAN+rVV10's orbitals, without self-consistency. The crystals' ionisation energies in HSE06, one-shot or self-consistent, against 9 from photoemission on oxides and GaN: 7% off on average (our mark is 10%), and 3 are too large in size; the changes between them are 71% off (mark 50%), and 24 of 27 go the right way. This missed our marks. A search with twice the effort, from another seed, found a lower form, by over 0.02 J/m², in 0 of 40 bare films that keep their phase. The largest gain was 0.00 J/m², or 0% of their mean surface energy. The records give the forms so found, but a film with no such start may have missed as much. One-shot gaps are wider than self-consistent ones by 10% in TiO2, 32% in CeO2, and within 5% of them in our other compounds that had both."}, {"for": ["1 × (F⁻ added on the polarisation's positive face and O replaced by F on its negative one)"], "about": "Single points, in VASP unless another code is named, on r²SCAN+rVV10 structures that the learned potential PET-MAD searched, at 0 K with static nuclei. One-shot HSE06 is HSE06's energy and levels on r²SCAN+rVV10's orbitals, without self-consistency. The crystals' ionisation energies in HSE06, one-shot or self-consistent, against 9 from photoemission on oxides and GaN: 7% off on average (our mark is 10%), and 3 are too large in size; the changes between them are 71% off (mark 50%), and 24 of 27 go the right way. This missed our marks. A search with twice the effort, from another seed, found a lower form, by over 0.02 J/m², in 3 of 34 films with an ending or moved ions that keep their phase. The largest gain was 0.09 J/m², or 8% of their mean surface energy. The records give the forms so found, but a film with no such start may have missed as much. One-shot gaps are wider than self-consistent ones by 10% in TiO2, 32% in CeO2, and within 5% of them in our other compounds that had both."}, {"for": ["1 × (OH⁻ added on the polarisation's positive face and H⁺ added on its negative one)"], "about": "Single points, in VASP unless another code is named, on r²SCAN+rVV10 structures that the learned potential PET-MAD searched, at 0 K with static nuclei. One-shot HSE06 is HSE06's energy and levels on r²SCAN+rVV10's orbitals, without self-consistency. The crystals' ionisation energies in HSE06, one-shot or self-consistent, against 9 from photoemission on oxides and GaN: 7% off on average (our mark is 10%), and 3 are too large in size; the changes between them are 71% off (mark 50%), and 24 of 27 go the right way. This missed our marks. A search with twice the effort, from another seed, found a lower form, by over 0.02 J/m², in 3 of 34 films with an ending or moved ions that keep their phase. The largest gain was 0.09 J/m², or 8% of their mean surface energy. The records give the forms so found, but a film with no such start may have missed as much. With hydrogen on the faces, the levels depend on which of several nearly tied arrangements is lowest. In 33 of our first 94 watered films with several forms, those within 0.1 eV of each other differed by over 0.5 eV in the vacuum's step, and by up to 1.9 eV, or 30% of an ionisation energy. One-shot gaps are wider than self-consistent ones by 10% in TiO2, 32% in CeO2, and within 5% of them in our other compounds that had both."}], "members": [{"member": "nothing", "note": "Its faces have over 11 μC/cm² of uncancelled charge."}, {"member": "1 × (F⁻ added on the polarisation's positive face and O replaced by F on its negative one)", "r²SCAN+rVV10": 7.49, "one-shot HSE06": 8.24, "HSE06": 8.22}, {"member": "1 × (OH⁻ added on the polarisation's positive face and H⁺ added on its negative one)", "r²SCAN+rVV10": 6.77, "one-shot HSE06": 7.52, "HSE06": 7.47}], "agreement": {"margin": 0.05, "all methods": {"on_each_member's_sign": {"agree": 2, "disagree": 0}, "on_each_pair's_order": {"agree": 1, "disagree": 0}}, "one-shot HSE06 against r²SCAN+rVV10": {"on_each_member's_sign": {"agree": 2, "disagree": 0}, "on_each_pair's_order": {"agree": 1, "disagree": 0}, "mean_difference": 0.75, "mean_absolute_difference_as_percent_of_the_mean_size": 10.5, "mean_absolute_difference_in_changes_between_members_as_percent_of_their_mean_size": 0.0}, "HSE06 against r²SCAN+rVV10": {"on_each_member's_sign": {"agree": 2, "disagree": 0}, "on_each_pair's_order": {"agree": 1, "disagree": 0}, "mean_difference": 0.715, "mean_absolute_difference_as_percent_of_the_mean_size": 10.0, "mean_absolute_difference_in_changes_between_members_as_percent_of_their_mean_size": 4.2}}}, {"quantity": "the mean surface stress, in N/m", "methods_and_checks": [{"for": ["nothing"], "about": "Single points, in VASP unless another code is named, on r²SCAN+rVV10 structures that the learned potential PET-MAD searched, at 0 K with static nuclei. One-shot HSE06 is HSE06's energy and levels on r²SCAN+rVV10's orbitals, without self-consistency. It hasn't been checked against measurements. A search with twice the effort, from another seed, found a lower form, by over 0.02 J/m², in 0 of 40 bare films that keep their phase. The largest gain was 0.00 J/m², or 0% of their mean surface energy. The records give the forms so found, but a film with no such start may have missed as much."}, {"for": ["1 × (F⁻ added on the polarisation's positive face and O replaced by F on its negative one)", "1 × (OH⁻ added on the polarisation's positive face and H⁺ added on its negative one)"], "about": "Single points, in VASP unless another code is named, on r²SCAN+rVV10 structures that the learned potential PET-MAD searched, at 0 K with static nuclei. One-shot HSE06 is HSE06's energy and levels on r²SCAN+rVV10's orbitals, without self-consistency. It hasn't been checked against measurements. A search with twice the effort, from another seed, found a lower form, by over 0.02 J/m², in 3 of 34 films with an ending or moved ions that keep their phase. The largest gain was 0.09 J/m², or 8% of their mean surface energy. The records give the forms so found, but a film with no such start may have missed as much."}], "members": [{"member": "nothing", "note": "Its faces have over 11 μC/cm² of uncancelled charge."}, {"member": "1 × (F⁻ added on the polarisation's positive face and O replaced by F on its negative one)", "r²SCAN+rVV10": 3.79}, {"member": "1 × (OH⁻ added on the polarisation's positive face and H⁺ added on its negative one)", "r²SCAN+rVV10": 4.12}]}, {"quantity": "the vacuum's level beside the polarisation's negative face, over that beside its positive one, in eV", "methods_and_checks": [{"for": ["nothing"], "about": "Single points, in VASP unless another code is named, on r²SCAN+rVV10 structures that the learned potential PET-MAD searched, at 0 K with static nuclei. One-shot HSE06 is HSE06's energy and levels on r²SCAN+rVV10's orbitals, without self-consistency. It hasn't been checked against measurements. A search with twice the effort, from another seed, found a lower form, by over 0.02 J/m², in 0 of 40 bare films that keep their phase. The largest gain was 0.00 J/m², or 0% of their mean surface energy. The records give the forms so found, but a film with no such start may have missed as much."}, {"for": ["1 × (F⁻ added on the polarisation's positive face and O replaced by F on its negative one)"], "about": "Single points, in VASP unless another code is named, on r²SCAN+rVV10 structures that the learned potential PET-MAD searched, at 0 K with static nuclei. One-shot HSE06 is HSE06's energy and levels on r²SCAN+rVV10's orbitals, without self-consistency. It hasn't been checked against measurements. A search with twice the effort, from another seed, found a lower form, by over 0.02 J/m², in 3 of 34 films with an ending or moved ions that keep their phase. The largest gain was 0.09 J/m², or 8% of their mean surface energy. The records give the forms so found, but a film with no such start may have missed as much."}, {"for": ["1 × (OH⁻ added on the polarisation's positive face and H⁺ added on its negative one)"], "about": "Single points, in VASP unless another code is named, on r²SCAN+rVV10 structures that the learned potential PET-MAD searched, at 0 K with static nuclei. One-shot HSE06 is HSE06's energy and levels on r²SCAN+rVV10's orbitals, without self-consistency. It hasn't been checked against measurements. A search with twice the effort, from another seed, found a lower form, by over 0.02 J/m², in 3 of 34 films with an ending or moved ions that keep their phase. The largest gain was 0.09 J/m², or 8% of their mean surface energy. The records give the forms so found, but a film with no such start may have missed as much. With hydrogen on the faces, the levels depend on which of several nearly tied arrangements is lowest. In 33 of our first 94 watered films with several forms, those within 0.1 eV of each other differed by over 0.5 eV in the vacuum's step, and by up to 1.9 eV, or 30% of an ionisation energy."}], "members": [{"member": "nothing", "note": "Its faces have over 11 μC/cm² of uncancelled charge.", "r²SCAN+rVV10": 0.88, "r²SCAN": 0.88, "PBEsol": 0.8, "LDA": 0.8}, {"member": "1 × (F⁻ added on the polarisation's positive face and O replaced by F on its negative one)", "r²SCAN+rVV10": -0.38, "r²SCAN": -0.38, "PBEsol": -0.34, "LDA": -0.33}, {"member": "1 × (OH⁻ added on the polarisation's positive face and H⁺ added on its negative one)", "r²SCAN+rVV10": -0.42, "r²SCAN": -0.42, "PBEsol": -0.41, "LDA": -0.4}], "agreement": {"margin": 0.05, "all methods": {"on_each_member's_sign": {"agree": 3, "disagree": 0}, "on_each_pair's_order": {"agree": 2, "disagree": 0, "too_close_to_tell": 1}}, "r²SCAN against r²SCAN+rVV10": {"on_each_member's_sign": {"agree": 3, "disagree": 0}, "on_each_pair's_order": {"agree": 2, "disagree": 0, "too_close_to_tell": 1}, "mean_difference": 0.0, "mean_absolute_difference_as_percent_of_the_mean_size": 0.0, "mean_absolute_difference_in_changes_between_members_as_percent_of_their_mean_size": 0.0}, "PBEsol against r²SCAN+rVV10": {"on_each_member's_sign": {"agree": 3, "disagree": 0}, "on_each_pair's_order": {"agree": 2, "disagree": 0, "too_close_to_tell": 1}, "mean_difference": -0.01, "mean_absolute_difference_as_percent_of_the_mean_size": 7.7, "mean_absolute_difference_in_changes_between_members_as_percent_of_their_mean_size": 9.2}, "LDA against r²SCAN+rVV10": {"on_each_member's_sign": {"agree": 3, "disagree": 0}, "on_each_pair's_order": {"agree": 2, "disagree": 0, "too_close_to_tell": 1}, "mean_difference": -0.00333, "mean_absolute_difference_as_percent_of_the_mean_size": 8.9, "mean_absolute_difference_in_changes_between_members_as_percent_of_their_mean_size": 10.0}}}, {"quantity": "the polar shift in the film's middle, as a percentage of the crystal's", "methods_and_checks": [{"for": ["nothing"], "about": "Single points, in VASP unless another code is named, on r²SCAN+rVV10 structures that the learned potential PET-MAD searched, at 0 K with static nuclei. One-shot HSE06 is HSE06's energy and levels on r²SCAN+rVV10's orbitals, without self-consistency. It hasn't been checked against measurements. A search with twice the effort, from another seed, found a lower form, by over 0.02 J/m², in 0 of 40 bare films that keep their phase. The largest gain was 0.00 J/m², or 0% of their mean surface energy. The records give the forms so found, but a film with no such start may have missed as much."}, {"for": ["1 × (F⁻ added on the polarisation's positive face and O replaced by F on its negative one)"], "about": "Single points, in VASP unless another code is named, on r²SCAN+rVV10 structures that the learned potential PET-MAD searched, at 0 K with static nuclei. One-shot HSE06 is HSE06's energy and levels on r²SCAN+rVV10's orbitals, without self-consistency. It hasn't been checked against measurements. A search with twice the effort, from another seed, found a lower form, by over 0.02 J/m², in 3 of 34 films with an ending or moved ions that keep their phase. The largest gain was 0.09 J/m², or 8% of their mean surface energy. The records give the forms so found, but a film with no such start may have missed as much."}, {"for": ["1 × (OH⁻ added on the polarisation's positive face and H⁺ added on its negative one)"], "about": "Single points, in VASP unless another code is named, on r²SCAN+rVV10 structures that the learned potential PET-MAD searched, at 0 K with static nuclei. One-shot HSE06 is HSE06's energy and levels on r²SCAN+rVV10's orbitals, without self-consistency. It hasn't been checked against measurements. A search with twice the effort, from another seed, found a lower form, by over 0.02 J/m², in 3 of 34 films with an ending or moved ions that keep their phase. The largest gain was 0.09 J/m², or 8% of their mean surface energy. The records give the forms so found, but a film with no such start may have missed as much. With hydrogen on the faces, the levels depend on which of several nearly tied arrangements is lowest. In 33 of our first 94 watered films with several forms, those within 0.1 eV of each other differed by over 0.5 eV in the vacuum's step, and by up to 1.9 eV, or 30% of an ionisation energy."}], "members": [{"member": "nothing", "note": "Its faces have over 11 μC/cm² of uncancelled charge.", "r²SCAN+rVV10": 77.0}, {"member": "1 × (F⁻ added on the polarisation's positive face and O replaced by F on its negative one)", "r²SCAN+rVV10": 101.0}, {"member": "1 × (OH⁻ added on the polarisation's positive face and H⁺ added on its negative one)", "r²SCAN+rVV10": 103.0}]}]}